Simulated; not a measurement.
{"formula": "MnScWO6", "space_group": "P4_2nm", "property": "phonon spectrum", "method": {"name": "harmonic phonons by finite displacements in r²SCAN+U", "program": "Our DFT code for the forces and phonopy 4.13 for the interpolation, with our own scripts for the force constants and sums", "known_error": "In our tests of r²SCAN, 11 of 136 crystals with a measured structure had an imaginary mode, and in 7 crystals whose lowest mode was at 20i to 73i cm⁻¹, VASP's lay within 9 cm⁻¹ of it."}, "notes": ["The force constants are from frozen waves at 8 distinct wavevectors, on a superlattice that is at least 9 Å across.", "Its magnetic state has less symmetry than its space group, as has any distortion that comes with it, which can split modes, and where it makes two kinds of one named point, the softer is listed.", "The LO–TO splitting is from Born charges and ε∞ found by perturbation theory in our DFT code with PBEsol+U, on the crystal as relaxed in PBEsol+U, with a U of 3.9 eV on Mn and 6.2 eV on W, so the longitudinal modes and the highest frequency are less sure than the rest.", "The zone's boundary is listed only where a wave doubles the cell.", "The dispersion's lines are in the reciprocal axes of the conventional cell, and run from Γ up to the wave that doubles the primitive cell. A point with * is interpolated, which is least sure for the lowest branches, and can make a real mode imaginary. At ζ = 0 the longitudinal modes have their shift for that direction. On a superlattice under 10 Å across, a low mode with * can be off by half or more, as one was in our test of HfVGe. The moments make some equivalent directions unlike. Each line is only one of those, and its indices don't say which.", "A negative frequency is an imaginary one.", "The values leave out spin–orbit coupling.", "The remaining notes are on the crystal's structure and ground state.", "In our tests on oxides, the gap in r²SCAN with a U missed measured ones by 0.5 eV on average, and was about as often too wide as too narrow.", "r²SCAN+U can choose the wrong magnetic order, or give one to a crystal that really has none."], "caution": "Some of these results are doubtful; see the notes after them.", "structure": {"cell": {"a": 4.743, "c": 9.043}, "sites": [["Mn", "2a", 0, 0, 0], ["Sc", "2a", 0, 0, 0.3311], ["W", "2a", 0, 0, 0.6645], ["O", "4c", 0.1841, 0.1841, 0.834], ["O", "4c", 0.1902, 0.1902, 0.5172], ["O", "4c", 0.2065, 0.2065, 0.1619]], "relaxed_in": "r²SCAN+U (U = 1.7 eV on Mn and 3 eV on W)", "starting_structure": "a calculated one from the Alexandria database"}, "values": {"has_imaginary_modes": true, "most_imaginary_frequency_cm-1": -129, "most_imaginary_at": "Z", "highest_frequency_cm-1": 855, "optical_frequencies_at_gamma_cm-1": [-127, -126, 68, 68, 127, 139, 166, 169, 169, 228, 228, 234, 248, 248, 268, 278, 278, 293, 293, 298, 319, 319, 321, 344, 344, 349, 355, 368, 401, 402, 402, 421, 446, 451, 451, 494, 494, 506, 529, 531, 539, 539, 590, 613, 653, 671, 698, 698, 750, 840, 855], "frequencies_at_zone_boundary_cm-1": {"Z": [-129, -129, 57, 57, 98, 98, 138, 138, 142, 142, 162, 162, 198, 198, 249, 249, 267, 267, 269, 269, 276, 276, 302, 302, 314, 314, 339, 339, 381, 381, 399, 399, 412, 412, 453, 453, 471, 471, 501, 501, 529, 529, 533, 533, 599, 599, 644, 644, 698, 698, 745, 745, 853, 853], "A": [-113, -113, 85, 85, 125, 125, 146, 146, 153, 160, 208, 208, 229, 235, 240, 240, 244, 244, 248, 253, 261, 261, 295, 295, 336, 336, 348, 355, 374, 374, 374, 380, 421, 422, 429, 439, 448, 453, 478, 478, 502, 502, 518, 535, 544, 544, 674, 703, 703, 704, 711, 723, 838, 853], "M": [-103, -103, 71, 71, 103, 103, 110, 110, 159, 159, 195, 195, 232, 232, 235, 235, 249, 249, 268, 268, 293, 293, 306, 306, 340, 340, 352, 352, 357, 357, 364, 364, 409, 409, 435, 435, 466, 466, 472, 472, 496, 496, 524, 524, 551, 551, 685, 685, 703, 703, 722, 722, 845, 845], "X": [92, 92, 117, 118, 125, 125, 167, 167, 177, 177, 188, 188, 217, 217, 231, 232, 244, 244, 257, 257, 288, 288, 309, 310, 322, 322, 340, 340, 375, 376, 393, 393, 408, 408, 428, 428, 454, 454, 495, 495, 526, 527, 536, 536, 606, 607, 639, 639, 689, 689, 749, 752, 850, 850], "R": [99, 100, 121, 121, 143, 143, 171, 171, 172, 172, 192, 193, 207, 207, 230, 230, 232, 232, 266, 266, 282, 282, 287, 287, 311, 311, 346, 346, 380, 380, 389, 389, 402, 402, 449, 449, 463, 463, 486, 486, 531, 532, 540, 540, 599, 599, 644, 644, 688, 688, 745, 748, 850, 850]}, "dispersion_cm-1": {"(ζ, 0, 0)": {"ζ = 0": [-126, 0, 0, 0, 63, 68, 103, 127, 139, 166, 169, 185, 228, 229, 234, 248, 248, 268, 278, 290, 293, 298, 319, 319, 321, 342, 344, 349, 355, 368, 375, 401, 402, 407, 421, 446, 451, 462, 494, 495, 506, 529, 531, 539, 590, 613, 639, 653, 671, 697, 750, 773, 840, 855], "ζ = 1/4*": [49, 71, 87, 88, 99, 99, 128, 145, 159, 166, 187, 190, 205, 212, 226, 232, 246, 269, 277, 281, 284, 295, 307, 316, 328, 337, 342, 354, 364, 365, 384, 391, 401, 412, 417, 443, 452, 459, 487, 502, 510, 529, 539, 542, 593, 611, 642, 648, 665, 712, 736, 770, 844, 854], "ζ = 1/2": [93, 93, 118, 118, 125, 125, 167, 167, 177, 177, 188, 188, 218, 218, 232, 232, 244, 244, 257, 257, 288, 288, 310, 310, 322, 322, 340, 340, 375, 375, 393, 393, 408, 408, 428, 428, 454, 454, 495, 495, 527, 527, 536, 536, 606, 606, 639, 639, 689, 689, 750, 750, 850, 850]}, "(ζ, ζ, 0)": {"ζ = 0": [-126, 0, 0, 0, 63, 68, 103, 127, 139, 166, 169, 185, 228, 229, 234, 248, 248, 268, 278, 290, 293, 298, 319, 319, 321, 342, 344, 349, 355, 368, 375, 401, 402, 407, 421, 446, 451, 462, 494, 495, 506, 529, 531, 539, 590, 613, 639, 653, 671, 697, 750, 773, 840, 855], "ζ = 1/4*": [-77, 72, 73, 78, 109, 115, 129, 155, 173, 177, 185, 191, 202, 218, 227, 243, 257, 258, 263, 286, 288, 293, 295, 309, 327, 336, 350, 353, 356, 372, 377, 391, 394, 410, 428, 438, 451, 464, 487, 498, 500, 517, 534, 547, 565, 593, 639, 662, 702, 704, 722, 770, 845, 851], "ζ = 1/2": [-103, -103, 71, 71, 103, 103, 110, 110, 159, 159, 195, 195, 232, 232, 235, 235, 249, 249, 268, 268, 293, 293, 306, 306, 340, 340, 352, 352, 357, 357, 364, 364, 409, 409, 435, 435, 466, 466, 472, 472, 496, 496, 524, 524, 551, 551, 685, 685, 703, 703, 722, 722, 845, 845]}, "(0, 0, ζ)": {"ζ = 0": [-127, -126, 0, 0, 0, 68, 68, 127, 139, 166, 169, 169, 228, 228, 234, 248, 248, 268, 278, 278, 293, 293, 298, 319, 319, 321, 344, 344, 355, 359, 401, 402, 402, 421, 446, 451, 451, 494, 494, 501, 524, 531, 539, 539, 590, 604, 632, 653, 697, 697, 726, 750, 849, 855], "ζ = 1/4*": [-128, -128, 40, 40, 76, 84, 84, 131, 151, 157, 164, 164, 213, 213, 246, 249, 260, 260, 277, 277, 290, 290, 296, 296, 317, 317, 342, 342, 367, 376, 401, 401, 405, 419, 452, 452, 454, 490, 497, 497, 527, 530, 536, 536, 593, 604, 635, 651, 698, 698, 733, 750, 851, 855], "ζ = 1/2": [-129, -129, 57, 57, 98, 98, 138, 138, 142, 142, 162, 162, 198, 198, 249, 249, 267, 267, 269, 269, 276, 276, 302, 302, 314, 314, 339, 339, 381, 381, 399, 399, 412, 412, 453, 453, 471, 471, 501, 501, 529, 529, 533, 533, 599, 599, 644, 644, 698, 698, 745, 745, 853, 853]}}, "density_of_states": {"bin_width_cm-1": 50, "percent_of_modes": [0, 5, 7, 9, 9, 11, 9, 9, 6, 8, 7, 3, 3, 4, 4, 1, 2, 2], "percent_imaginary": 1.4}, "mean_frequency_cm-1": null, "zero_point_energy_meV_per_atom": null, "vibrational_entropy_J_per_K_mol_atoms": null, "isochoric_heat_capacity_J_per_K_mol_atoms": null}, "ground_state": {"method": "r²SCAN+U", "program": "our DFT code", "energy_above_hull_meV_per_atom": 34, "magnetic_order": "antiferromagnetic"}, "notes_on_the_results": {"notes": ["There are imaginary modes at 4 of the 8 wavevectors that were calculated. The lowest calculated mode is 129i cm⁻¹ at Z. It has 67% of its kinetic energy on O and 24% on W, and moves the atoms mostly perpendicular to c. O moves furthest. So the crystal would distort at 0 K, unless zero-point motion prevents it. Heat can make such a structure stable, which harmonic phonons can't show.", "The optical frequencies at Γ are without the shift of the longitudinal modes, which takes none above the highest.", "The sums over the modes don't count as values, since they need every mode to be real. With every imaginary mode, which is 1.4% of all, taken as a real one of the same size, the sums over the zone give a mean frequency of 375 cm⁻¹, a zero-point energy of 69.8 meV per atom, and at 298 K an entropy of 18.2 and a heat capacity of 18.7 J/(K·mol of atoms). The lowest gap in the spectrum runs from 776 to 838 cm⁻¹.", "The forces are those of its calculated antiferromagnetic order at 0 K."]}, "run_times": {"this_property": ["Our DFT code, r²SCAN+U single point, 245 runs (spin-polarised): from 29 s (36 atoms, 64 k-points) to 3.1 min (72 atoms, 32 k-points) on 16 vCPUs (AMD EPYC), summing to 5.3 h.", "Our DFT code, PBEsol+U single point, 2 runs (36 atoms, 24 k-points, spin-polarised): 31 to 34 s each on 4 vCPUs (AMD EPYC).", "Our DFT code, PBEsol+U single point (36 atoms, 96 k-points, spin-polarised): 56 s on 16 vCPUs (AMD EPYC).", "Our DFT code, PBEsol+U search for the lowest filling of the orbitals (36 atoms, 12 k-points, spin-polarised, light settings): 30 s on 4 vCPUs (AMD EPYC).", "Our DFT code, PBEsol+U relaxation (36 atoms, 24 k-points, spin-polarised, 7 steps): 25 s on 16 vCPUs (AMD EPYC).", "Our DFT code, PBEsol+U single point with band energies, 2 runs (36 atoms, 96 k-points, spin-polarised): 78 s (bands at 30 k-points) and 1.7 min (bands at 70 k-points) on 16 vCPUs (AMD EPYC).", "Our DFT code, PBEsol+U DFPT permittivity and Born charges with their ground state (36 atoms, 60 k-points, further k-points of its own for the field's response, spin-polarised): 3.2 min on 16 vCPUs (AMD EPYC).", "phonopy, phonon spectrum and thermal properties from given force constants (18 atoms): 7 s on 4 vCPUs (AMD EPYC).", "phonopy, phonon density of states from given force constants (18 atoms): 3 s on 4 vCPUs (AMD EPYC).", "phonopy, phonon dispersion from given force constants (18 atoms): 2 s on 4 vCPUs (AMD EPYC).", "Together these used 87 vCPU-hours."]}}